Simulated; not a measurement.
{"title": "The resistivity that Rh2Si's own point defects add", "method": "Plane-wave PAW DFT, at 570 eV with a Fermi–Dirac smearing of 0.1 eV. In a small cell of 72 sites, r²SCAN relaxed each defect from one or more shaken starts with no symmetry, and the lowest end was searched for lower electronic and magnetic states in each functional but LAK, which is run without spin, and only where r²SCAN finds no moment. A moment that gains under 0.01 eV is dropped. That form, and up to two within 0.2 eV of it, were then relaxed with their symmetry held in a large cell of 192 sites at the crystal's own lattice, which chose between them. The resistivity is that of a lone defect in the infinite metal, to all orders in the large cell's self-consistent potential (on 3×3×3 k-points), and is averaged over its equivalent sites and orientations. One at.% is one defect for each 100 of the crystal's atoms. PBEsol, RPBE and LAK take the same structure, scaled to their own volume of the crystal. It's the cold, dilute limit, with no phonons, clusters or Kondo effect, and with no spin–orbit coupling unless that is named.", "our tests": "In our r²SCAN tests on about ten symmetric defects in six good metals, a denser mesh or a smearing of 0.04 eV changed the resistivity by at most 2%, and a cell of half the size by at most 4% (or 5% for one very weak scatterer). On 28 impurities' places, about twice as many fresh starts of the same kinds found nothing lower by more than about 0.01 eV, but other kinds of start often did. The functionals' spread is no bound on the error.", "lab check": "This method passed its lab check on elemental metals. The main method differed from the measured residual resistivities of 67 solutes and vacancies, in 12 elemental metals, by 30% on average, where our limit for passing is 35%. The 6 vacancies were off by a factor of 1.6 on average (5 too high), and the 12 solutes in cobalt by a factor of 1.6 on average (11 too low). The worst was a magnetic solute, too low by a factor of 4.9 in r²SCAN, but within a quarter in three other functionals. The main method differed from 6 less certain values, among them Ru's only two, by a factor of 2.3 on average. We found no measurement for Rh, Ir or a compound.", "host": {"formula": "Rh2Si", "structure": "space group Pnma", "space group": "Pnma (62)", "a, b and c in r²SCAN, Å": [5.46, 3.926, 7.361]}, "defects": [{"defect": "Si begun between the sites, with a host atom displaced", "the added resistivity in the dilute limit, in µΩ·cm per at.%, as a mean over directions": {"r²SCAN": 95.1, "PBEsol": 91.1, "RPBE": 94.3, "LAK": 100.0}, "the methods' range, as % of their mean": 9, "that resistivity along each axis, in r²SCAN": {"a": 105.0, "b": 109.0, "c": 70.9}, "that resistivity from the small cell, in r²SCAN": {"relaxed": 108.0}, "the relaxed defect, in r²SCAN": {"nearest atoms' distances from it, Å (and those of their sites in the perfect crystal)": ["1 Rh at 2.10 (0.95)", "1 Rh at 2.22 (2.01)", "1 Rh at 2.27 (2.15)", "2 Si at 2.47 (2.23)", "2 Rh at 2.50 (2.70)"], "largest move of a host atom, Å": 1.17, "swelling of the crystal at a fixed number of sites, Å³, from the stress": 19.7, "Bader charge, e": 1.52, "host atoms' median Bader charges, e": {"Si": 1.02}}, "search": {"starts": 4, "of which ended in this form": 2, "next lowest ends, in r²SCAN": [{"eV higher, in the small cell": 0.22, "nearest atoms": {"Rh": 7, "Si": 1}, "shortest distance, Å": 2.18}, {"eV higher, in the small cell": 0.6, "nearest atoms": {"Rh": 5, "Si": 3}, "shortest distance, Å": 2.15}]}, "doubts": ["Some of these results are doubtful; see the notes after them."], "notes_on_the_results": {"doubts": ["A host atom has moved 1.17 Å from its site, so the name says only how the defect began, and the method is less reliable for it.", "Even the large cell's outer half moves by 0.03 Å (rms), where under 0.01 is usual, so the defect's resistivity and energy may depend on the cell."]}}, {"defect": "Rh between the sites", "the added resistivity in the dilute limit, in µΩ·cm per at.%, as a mean over directions": {"r²SCAN": 101.0, "PBEsol": 96.8, "RPBE": 100.0, "LAK": 106.0}, "the methods' range, as % of their mean": 9, "that resistivity along each axis, in r²SCAN": {"a": 105.0, "b": 118.0, "c": 79.7}, "that resistivity from the small cell, in r²SCAN": {"relaxed": 115.0}, "the relaxed defect, in r²SCAN": {"nearest atoms' distances from it, Å (and those of their sites in the perfect crystal)": ["1 Si at 2.20 (1.58)", "1 Rh at 2.33 (1.81)", "1 Rh at 2.42 (1.59)", "2 Si at 2.46 (2.43)", "2 Rh at 2.55 (2.27)"], "largest move of a host atom, Å": 0.87, "swelling of the crystal at a fixed number of sites, Å³, from the stress": 22.4, "Bader charge, e": -0.74, "host atoms' median Bader charges, e": {"Si": 1.02}}, "search": {"starts": 5, "of which ended in this form": 2, "next lowest ends, in r²SCAN": [{"eV higher, in the large cell": 0.0, "nearest atoms": {"Rh": 8, "Si": 4}, "shortest distance, Å": 2.33}, {"eV higher, in the small cell": 0.26, "nearest atoms": {"Si": 3, "Rh": 3}, "shortest distance, Å": 2.18}]}, "doubts": ["Some of these results are doubtful; see the notes after them."], "notes_on_the_results": {"doubts": ["A host atom has moved 0.87 Å from its site, so the name says only how the defect began, and the method is less reliable for it.", "Even the large cell's outer half moves by 0.03 Å (rms), where under 0.01 is usual, so the defect's resistivity and energy may depend on the cell.", "Another form lies within 0.04 eV, and may be the real one."]}}, {"defect": "a vacancy on the Si site", "the added resistivity in the dilute limit, in µΩ·cm per at.%, as a mean over directions": {"r²SCAN": 28.2, "PBEsol": 26.3, "RPBE": 28.0, "LAK": 31.0}, "the methods' range, as % of their mean": 17, "that resistivity along each axis, in r²SCAN": {"a": 31.0, "b": 29.2, "c": 24.5}, "that resistivity from the small cell, in r²SCAN": {"relaxed": 27.7, "with the host's atoms left on their sites": 24.7}, "the relaxed defect, in r²SCAN": {"nearest atoms' distances from the empty site, Å (and those of their sites in the perfect crystal)": ["1 Rh at 2.28 (2.39)", "1 Rh at 2.35 (2.41)", "2 Rh at 2.38 (2.44)", "1 Rh at 2.51 (2.47)", "2 Rh at 2.51 (2.48)", "2 Rh at 2.80 (2.80)"], "largest move of a host atom, Å": 0.11, "swelling of the crystal at a fixed number of sites, Å³, from the stress": -6.2}, "search": {"starts": 1}}, {"defect": "a vacancy on the Rh site 4c (number 1)", "the added resistivity in the dilute limit, in µΩ·cm per at.%, as a mean over directions": {"r²SCAN": 34.6, "PBEsol": 33.6, "RPBE": 33.8, "LAK": 35.0}, "the methods' range, as % of their mean": 4, "that resistivity along each axis, in r²SCAN": {"a": 37.8, "b": 38.8, "c": 27.2}, "that resistivity from the small cell, in r²SCAN": {"relaxed": 34.2, "with the host's atoms left on their sites": 32.1}, "the relaxed defect, in r²SCAN": {"nearest atoms' distances from the empty site, Å (and those of their sites in the perfect crystal)": ["1 Si at 2.47 (2.47)", "2 Si at 2.48 (2.48)", "2 Rh at 2.70 (2.77)", "1 Rh at 2.75 (2.80)", "2 Rh at 2.76 (2.80)", "2 Si at 2.82 (2.80)", "1 Rh at 2.83 (2.84)", "1 Rh at 2.85 (2.85)", "1 Rh at 2.87 (2.84)"], "largest move of a host atom, Å": 0.08, "swelling of the crystal at a fixed number of sites, Å³, from the stress": -3.4}, "search": {"starts": 1}}, {"defect": "a vacancy on the Rh site 4c (number 2)", "the added resistivity in the dilute limit, in µΩ·cm per at.%, as a mean over directions": {"r²SCAN": 37.3, "PBEsol": 35.3, "RPBE": 36.4, "LAK": 39.4}, "the methods' range, as % of their mean": 11, "that resistivity along each axis, in r²SCAN": {"a": 40.9, "b": 43.6, "c": 27.3}, "that resistivity from the small cell, in r²SCAN": {"relaxed": 36.5, "with the host's atoms left on their sites": 29.6}, "the relaxed defect, in r²SCAN": {"nearest atoms' distances from the empty site, Å (and those of their sites in the perfect crystal)": ["1 Si at 2.28 (2.39)", "2 Si at 2.34 (2.44)", "1 Si at 2.36 (2.41)", "2 Rh at 2.67 (2.77)", "1 Rh at 2.67 (2.80)", "2 Rh at 2.68 (2.80)", "1 Rh at 2.78 (2.85)", "2 Rh at 2.82 (2.81)"], "largest move of a host atom, Å": 0.14, "swelling of the crystal at a fixed number of sites, Å³, from the stress": -5.6}, "search": {"starts": 1}}, {"defect": "Si on the Rh site 4c (number 1)", "the added resistivity in the dilute limit, in µΩ·cm per at.%, as a mean over directions": {"r²SCAN": 57.2, "PBEsol": 54.4, "RPBE": 56.8, "LAK": 59.7}, "the methods' range, as % of their mean": 9, "that resistivity along each axis, in r²SCAN": {"a": 65.2, "b": 63.3, "c": 43.1}, "that resistivity from the small cell, in r²SCAN": {"relaxed": 55.4, "with the host's atoms left on their sites": 50.1}, "the relaxed defect, in r²SCAN": {"nearest atoms' distances from it, Å (and those of their sites in the perfect crystal)": ["2 Rh at 2.49 (2.44)", "2 Rh at 2.51 (2.72)", "2 Rh at 2.51 (2.74)", "2 Si at 2.67 (2.48)", "1 Si at 2.81 (2.68)", "2 Si at 2.87 (2.78)", "1 Rh at 3.07 (3.10)"], "largest move of a host atom, Å": 0.26, "distance from the site's middle, Å": 0.48, "swelling of the crystal at a fixed number of sites, Å³, from the stress": 1.6, "Bader charge, e": 0.8, "host atoms' median Bader charges, e": {"Si": 1.01}}, "search": {"starts": 1}}, {"defect": "Si on the Rh site 4c (number 2)", "the added resistivity in the dilute limit, in µΩ·cm per at.%, as a mean over directions": {"r²SCAN": 63.0, "PBEsol": 60.8, "RPBE": 62.1, "LAK": 64.9}, "the methods' range, as % of their mean": 7, "that resistivity along each axis, in r²SCAN": {"a": 70.6, "b": 71.4, "c": 46.9}, "that resistivity from the small cell, in r²SCAN": {"relaxed": 60.3, "with the host's atoms left on their sites": 53.7}, "the relaxed defect, in r²SCAN": {"nearest atoms' distances from it, Å (and those of their sites in the perfect crystal)": ["1 Rh at 2.47 (2.84)", "2 Rh at 2.55 (2.68)", "2 Si at 2.58 (2.43)", "1 Si at 2.59 (2.25)", "1 Si at 2.63 (2.54)", "2 Rh at 2.65 (2.90)", "2 Rh at 2.73 (2.82)", "1 Rh at 2.75 (2.71)"], "largest move of a host atom, Å": 0.39, "distance from the site's middle, Å": 0.19, "swelling of the crystal at a fixed number of sites, Å³, from the stress": 1.6, "Bader charge, e": 0.62, "host atoms' median Bader charges, e": {"Si": 1.01}}, "search": {"starts": 1}}, {"defect": "Rh on the Si site", "the added resistivity in the dilute limit, in µΩ·cm per at.%, as a mean over directions": {"r²SCAN": 57.2, "PBEsol": 55.0, "RPBE": 56.9, "LAK": 60.0}, "the methods' range, as % of their mean": 9, "that resistivity along each axis, in r²SCAN": {"a": 60.2, "b": 63.3, "c": 48.0}, "that resistivity from the small cell, in r²SCAN": {"relaxed": 58.5, "with the host's atoms left on their sites": 54.0}, "the relaxed defect, in r²SCAN": {"nearest atoms' distances from it, Å (and those of their sites in the perfect crystal)": ["1 Rh at 2.46 (2.32)", "2 Rh at 2.55 (2.37)", "2 Rh at 2.55 (2.53)", "1 Rh at 2.56 (2.57)", "1 Rh at 2.59 (2.47)", "1 Rh at 2.81 (2.93)", "2 Rh at 2.82 (2.85)"], "largest move of a host atom, Å": 0.19, "distance from the site's middle, Å": 0.18, "swelling of the crystal at a fixed number of sites, Å³, from the stress": 4.2, "Bader charge, e": -0.02, "host atoms' median Bader charges, e": {"Si": 1.01}}, "search": {"starts": 1}}], "off its composition": {"about": "The host's chemical potentials are those of dilute vacancies and antisites (and of any self-interstitials that were calculated) at a low temperature. An excess is held by the commonest of them, as long as that has under 2% of its sites at 400 °C. Near that limit, or near a switch, several defects share it. In our tests the given value was then up to 45% off at that limit, and up to severalfold or more at a switch. No second phase is allowed for, so a real compound may not get that far off its composition.", "energies of formation at the exact composition, eV": {"Si begun between the sites, with a host atom displaced": {"r²SCAN": 4.14, "PBEsol": 4.2, "RPBE": 3.79}, "Rh between the sites": {"r²SCAN": 4.36, "PBEsol": 4.51, "RPBE": 4.03}, "a vacancy on the Si site": {"r²SCAN": 1.49, "PBEsol": 1.76, "RPBE": 1.42}, "a vacancy on the Rh site 4c (number 1)": {"r²SCAN": 1.42, "PBEsol": 1.59, "RPBE": 1.34}, "a vacancy on the Rh site 4c (number 2)": {"r²SCAN": 1.46, "PBEsol": 1.56, "RPBE": 1.37}, "Si on the Rh site 4c (number 1)": {"r²SCAN": 2.81, "PBEsol": 2.59, "RPBE": 2.56}, "Si on the Rh site 4c (number 2)": {"r²SCAN": 2.77, "PBEsol": 2.67, "RPBE": 2.56}, "Rh on the Si site": {"r²SCAN": 1.42, "PBEsol": 1.55, "RPBE": 1.34}}, "an excess of Rh": {"is held by": {"r²SCAN": "Rh on the Si site", "PBEsol": "Rh on the Si site", "RPBE": "Rh on the Si site"}, "added resistivity in the dilute limit, µΩ·cm for each at.% more Rh": {"r²SCAN": 57.2, "PBEsol": 55.0, "RPBE": 56.9}}, "the switch for Si": "As the excess grows another defect takes it over, unless a second phase forms first. In equilibrium at 400 °C, with no vibrations, the fraction of their sites that each has at that switch is about 3e-06 in r²SCAN, 2e-08 in PBEsol and 3e-06 in RPBE.", "an excess of Si, below the switch": {"is held by": {"r²SCAN": "a vacancy on the Rh site 4c (number 1)", "PBEsol": "a vacancy on the Rh site 4c (number 2)", "RPBE": "a vacancy on the Rh site 4c (number 1)"}, "added resistivity in the dilute limit, µΩ·cm for each at.% more Si": {"r²SCAN": 104.0, "PBEsol": 106.0, "RPBE": 101.0}}, "an excess of Si, above the switch": {"is held by": {"r²SCAN": "Si on the Rh site 4c (number 2)", "PBEsol": "Si on the Rh site 4c (number 1)", "RPBE": "Si on the Rh site 4c (number 2)"}, "added resistivity in the dilute limit, µΩ·cm for each at.% more Si": {"r²SCAN": 63.0, "PBEsol": 54.4, "RPBE": 62.1}}}, "series": ["The resistivity of compounds for wiring that are off their composition", "The resistivity of self-interstitials in conductors for wiring", "The resistivity of vacancies in conductors for wiring", "The resistivity of antisites in conductors for wiring"], "structures, in r²SCAN": {"crystal": {"primitive vectors, Å": [[0.0, -3.9258, 0.0], [-5.4601, 0.0, 0.0], [0.0, 0.0, -7.3606]], "atoms, Å": ["Si -1.2209 -2.9444 -0.7803", "Si -4.2392 -0.9815 -6.5803", "Si -3.951 -2.9444 -2.9", "Si -1.5091 -0.9815 -4.4607", "Rh -5.319 -0.9815 -1.4412", "Rh -0.1411 -2.9444 -5.9194", "Rh -2.5889 -0.9815 -2.2391", "Rh -2.8712 -2.9444 -5.1215", "Rh -3.5961 -2.9444 -0.5171", "Rh -1.864 -0.9815 -6.8435", "Rh -0.866 -2.9444 -3.1632", "Rh -4.5941 -0.9815 -4.1974"], "supercell, in primitive vectors": [[0, 0, 2], [2, 2, 1], [-2, 2, -1]]}, "Si begun between the sites, with a host atom displaced": {"place in the crystal, Å": [0.718, -0.981, -2.191], "nearest atoms, from there": ["Si 0 0 0", "Rh -1.044 0 1.826", "Rh 0.261 0 -2.204", "Rh 2.271 0 -0.114", "Si 1.032 -2.089 -0.835", "Si 1.032 2.089 -0.835", "Rh -1.393 -1.886 -0.879", "Rh -1.393 1.886 -0.879", "Rh 1.082 -1.883 1.61", "Rh 1.082 1.883 1.61", "Si -2.19 0 -2.25", "Si -2.083 -2.08 1.442", "Si -2.083 2.08 1.442", "Rh -3.303 0 -0.027", "Si 0.751 0 3.242", "Rh 2.993 0 2.683", "Si 3.261 0 -2.359", "Rh -0.583 -3.961 0.776", "Rh -0.583 3.961 0.776", "Rh 1.901 -1.993 -3.03", "Rh 1.901 1.993 -3.03", "Si 3.5 -1.966 1.393", "Si 3.5 1.966 1.393", "Rh -0.929 -2.01 3.674", "Rh -0.929 2.01 3.674", "Rh -0.835 -1.977 -3.742", "Rh -0.835 1.977 -3.742"]}, "Rh between the sites": {"place in the crystal, Å": [0.289, 0.981, -0.313], "nearest atoms, from there": ["Rh 0 0 0", "Si -2.047 0 -0.808", "Rh -0.63 0 2.242", "Rh 2.332 0 -0.634", "Si 1.004 -1.978 1.067", "Si 1.004 1.978 1.067", "Rh -0.117 -2.238 -1.225", "Rh -0.117 2.238 -1.225", "Rh -2.13 -1.881 0.79", "Rh -2.13 1.881 0.79", "Rh -1.017 0 -2.844", "Si 1.355 0 -2.724", "Rh 2.203 0 2.424", "Rh 2.635 -2.157 -2.033", "Rh 2.635 2.157 -2.033", "Rh 3.369 -1.977 0.813", "Rh 3.369 1.977 0.813", "Rh -2.888 -1.952 -1.971", "Rh -2.888 1.952 -1.971", "Rh 0.584 -1.973 3.498", "Rh 0.584 1.973 3.498", "Rh -3.22 0 2.582", "Rh -4.174 0 -0.179", "Si -1.82 -1.962 3.231", "Si -1.82 1.962 3.231", "Si -1.557 -3.946 -0.475", "Si -1.557 3.946 -0.475"]}, "a vacancy on the Si site": {"place in the crystal, Å": [-1.221, -2.944, -0.78], "nearest atoms, from there": ["Rh -2.266 0 0.273", "Rh 0.27 0 -2.337", "Rh -0.576 -1.917 1.281", "Rh -0.576 1.917 1.281", "Rh 1.076 0 2.263", "Rh 1.349 -1.989 -0.711", "Rh 1.349 1.989 -0.711", "Rh -1.365 -1.986 -1.423", "Rh -1.365 1.986 -1.423", "Rh 3.025 0 0.263", "Si 2.63 0 -2.085", "Si -2.663 0 -2.09", "Si 2.347 -1.945 1.51", "Si 2.347 1.945 1.51", "Rh -1.629 0 2.996", "Si -2.962 -1.952 1.55", "Si -2.962 1.952 1.55", "Si 0.012 -3.918 0.011", "Si 0.012 3.918 0.011", "Si -0.316 -1.961 -3.663", "Si -0.316 1.961 -3.663", "Si -0.278 -1.958 3.679", "Si -0.278 1.958 3.679", "Rh 2.057 -1.959 -3.414", "Rh 2.057 1.959 -3.414", "Rh -4.087 -1.958 -0.64", "Rh -4.087 1.958 -0.64"]}, "a vacancy on the Rh site 4c (number 1)": {"place in the crystal, Å": [-5.319, -0.981, -1.441], "nearest atoms, from there": ["Si 1.063 0 2.231", "Si -1.373 1.961 0.648", "Si -1.373 -1.961 0.648", "Rh 1.671 -1.917 0.903", "Rh 1.671 1.917 0.903", "Rh -2.005 0 1.882", "Rh -0.964 1.961 -1.686", "Rh -0.964 -1.961 -1.686", "Si 1.399 -1.95 -1.474", "Si 1.399 1.95 -1.474", "Rh -2.719 0 -0.793", "Rh 0.757 0 -2.744", "Rh 2.753 0 -0.821", "Si -1.612 0 -2.988", "Rh -0.297 1.935 2.855", "Rh -0.297 -1.935 2.855", "Rh -0.002 -3.93 0.004", "Rh -0.002 3.93 0.004", "Rh 3.442 0 1.94", "Rh -3.753 1.962 0.927", "Rh -3.753 -1.962 0.927", "Si 4.057 -1.958 0.646", "Si 4.057 1.958 0.646", "Si 1.073 -3.912 2.21", "Si 1.073 3.912 2.21", "Si -1.655 0 4.32", "Rh 0.714 0 4.615"]}, "a vacancy on the Rh site 4c (number 2)": {"place in the crystal, Å": [-3.596, -2.944, -0.517], "nearest atoms, from there": ["Si 2.261 0 -0.278", "Si -0.56 -1.885 1.272", "Si -0.56 1.885 1.272", "Si -0.361 0 -2.33", "Rh -1.942 0 1.829", "Rh -1.699 -1.878 -0.851", "Rh -1.699 1.878 -0.851", "Rh 0.975 -1.864 -1.661", "Rh 0.975 1.864 -1.661", "Rh 0.699 0 2.688", "Rh 1.772 -1.948 1.02", "Rh 1.772 1.948 1.02", "Si -3.167 0 -0.28", "Rh -2.716 0 -2.643", "Rh 2.727 0 -2.641", "Rh 0.015 -3.894 -0.01", "Rh 0.015 3.894 -0.01", "Rh 3.458 0 1.95", "Rh -0.999 -1.952 3.652", "Rh -0.999 1.952 3.652", "Rh -0.983 -1.959 -3.658", "Rh -0.983 1.959 -3.658", "Rh 3.74 -1.956 -0.92", "Rh 3.74 1.956 -0.92", "Rh -3.769 1.967 1.041", "Rh -3.769 -1.967 1.041"]}, "Si on the Rh site 4c (number 1)": {"place in the crystal, Å": [-5.319, -0.981, -1.441], "nearest atoms, from there": ["Si 0.333 0 -0.35", "Rh 1.549 -1.834 0.85", "Rh 1.549 1.834 0.85", "Si -1.397 2.031 0.719", "Si -1.397 -2.031 0.719", "Rh -0.822 1.858 -1.575", "Rh -0.822 -1.858 -1.575", "Si 1.089 0 2.36", "Rh -1.977 0 1.888", "Rh -2.705 0 -0.807", "Rh 2.773 0 -0.828", "Rh 0.812 0 -2.795", "Si 1.575 -2.024 -1.577", "Si 1.575 2.024 -1.577", "Si -1.595 0 -3.037", "Rh -0.308 1.956 2.895", "Rh -0.308 -1.956 2.895", "Rh 3.433 0 1.939", "Rh -0.007 -3.975 0.022", "Rh -0.007 3.975 0.022", "Rh -3.755 1.959 0.936", "Rh -3.755 -1.959 0.936", "Si 4.028 -1.951 0.64", "Si 4.028 1.951 0.64", "Si 1.071 -3.903 2.215", "Si 1.071 3.903 2.215", "Si -1.688 0 4.335"]}, "Si on the Rh site 4c (number 2)": {"place in the crystal, Å": [-3.596, -2.944, -0.517], "nearest atoms, from there": ["Si 0.154 0 0.107", "Rh -1.785 0 1.635", "Si -0.38 0 -2.469", "Rh -1.613 -1.746 -0.819", "Rh -1.613 1.746 -0.819", "Si -0.637 -2.095 1.395", "Si -0.637 2.095 1.395", "Rh 1.688 -1.839 0.968", "Rh 1.688 1.839 0.968", "Rh 0.988 -1.847 -1.714", "Rh 0.988 1.847 -1.714", "Si 2.716 0 -0.275", "Rh 0.733 0 2.794", "Si -3.255 0 -0.333", "Rh -2.749 0 -2.689", "Rh 2.778 0 -2.662", "Rh 0 -3.898 -0.025", "Rh 0 3.898 -0.025", "Rh 3.467 0 2.001", "Rh -1.06 -1.938 3.685", "Rh -1.06 1.938 3.685", "Rh -0.993 -1.967 -3.69", "Rh -0.993 1.967 -3.69", "Rh -3.752 1.97 1.028", "Rh -3.752 -1.97 1.028", "Rh 3.764 -2.025 -0.93", "Rh 3.764 2.025 -0.93"]}, "Rh on the Si site": {"place in the crystal, Å": [-1.221, -2.944, -0.78], "nearest atoms, from there": ["Rh 0.17 0 -0.071", "Rh -2.363 0 0.328", "Rh -0.62 -1.979 1.338", "Rh -0.62 1.979 1.338", "Rh 0.33 0 -2.525", "Rh 1.069 0 2.355", "Rh 1.388 -2.143 -0.711", "Rh 1.388 2.143 -0.711", "Rh -1.332 -1.939 -1.463", "Rh -1.332 1.939 -1.463", "Rh 2.963 0 0.268", "Si -2.681 0 -2.1", "Si 2.702 0 -2.127", "Si 2.377 -1.968 1.541", "Si 2.377 1.968 1.541", "Rh -1.645 0 3.044", "Si -3.007 -1.975 1.575", "Si -3.007 1.975 1.575", "Si -0.013 -3.971 0.001", "Si -0.013 3.971 0.001", "Si -0.288 -1.969 3.706", "Si -0.288 1.969 3.706", "Si -0.302 -1.984 -3.715", "Si -0.302 1.984 -3.715", "Rh 2.081 -1.967 -3.436", "Rh 2.081 1.967 -3.436"]}}, "run_times": ["r²SCAN relaxation of the perfect crystal (12 atoms): 43 s on 8 vCPUs (AMD EPYC).", "r²SCAN relaxations from several starts, without symmetry, in the DFT code, 8 runs (71 to 73 atoms): 524 to 3,047 s each on 16 vCPUs (AMD EPYC).", "r²SCAN search for lower electronic states in the DFT code, 8 runs (71 to 73 atoms): 1,200 to 1,919 s each on 16 vCPUs (AMD EPYC, Intel Xeon).", "PBEsol stresses of the perfect crystal, for its volume, in the DFT code (12 atoms): 81 s on 8 vCPUs (AMD EPYC).", "PBEsol search for lower electronic states in the DFT code, 8 runs (71 to 73 atoms): 630 to 807 s each on 16 vCPUs (AMD EPYC).", "RPBE stresses of the perfect crystal, for its volume, in the DFT code (12 atoms): 82 s on 8 vCPUs (AMD EPYC).", "RPBE search for lower electronic states in the DFT code, 8 runs (71 to 73 atoms): 674 to 1,577 s each on 16 vCPUs (AMD EPYC, Intel Xeon).", "r²SCAN relaxation, 9 runs (191 to 193 atoms): 354 to 784 s each on 16 vCPUs (AMD EPYC).", "r²SCAN residual resistivity in the DFT code, 22 runs (71 to 193 atoms): 252 to 871 s each on 16 vCPUs (AMD EPYC, Intel Xeon).", "PBEsol residual resistivity in the DFT code, 8 runs (191 to 193 atoms): 351 to 750 s each on 16 vCPUs (AMD EPYC).", "RPBE residual resistivity in the DFT code, 8 runs (191 to 193 atoms): 357 to 784 s each on 16 vCPUs (AMD EPYC).", "LAK stresses of the perfect crystal, for its volume, in the DFT code (12 atoms): 103 s on 8 vCPUs (AMD EPYC).", "LAK residual resistivity in the DFT code, 6 runs (191 to 193 atoms): 486 to 844 s each on 16 vCPUs (AMD EPYC, Intel Xeon).", "r²SCAN single point on the perfect supercell in the DFT code, 2 runs (72 to 192 atoms): 31 to 73 s each on 16 vCPUs (AMD EPYC).", "PBEsol single point on the perfect supercell in the DFT code (192 atoms): 37 s on 16 vCPUs (AMD EPYC).", "RPBE single point on the perfect supercell in the DFT code (192 atoms): 45 s on 16 vCPUs (AMD EPYC).", "r²SCAN stresses of the perfect crystal, for its volume, in the DFT code (12 atoms): 87 s on 8 vCPUs (AMD EPYC).", "LAK residual resistivity in the DFT code, in which at least one calculation stopped for want of memory, 2 runs: 375 to 377 s each on 16 vCPUs (AMD EPYC).", "LAK residual resistivity in the DFT code, 2 runs (192 to 193 atoms): 39 to 47 s each on one H200."]}